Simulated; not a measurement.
{"material": "amorphous Ta₀.₈Al₀.₂O₂.₃ on SiGe₃", "family": "amorphous insulators on silicon, germanium and other cubic channels", "design": {"channel": "SiGe3", "host": "Ta", "guest": "Al", "share": 0.2, "nitrogen": 0}, "what": "one cell of amorphous Ta₀.₈Al₀.₂O₂.₃", "formula": "Al6Ta24O69", "method": "Quenched from the melt with the learned potential PET-MAD, which also gave the vibrations, and relaxed with its cell in r²SCAN (our DFT code). The gap with vibrations is from one snapshot, so its difference from the gap at rest is noisy. A gap is at Γ. It passes over one filled level for every 20 anions, and up to as many empty ones that are spread over fewer than ten atoms. The optical permittivity is from r²SCAN in VASP.", "check_against_measurements": {"summary": "This method failed its check, against internal photoemission from one group on 12 channels and photoemission from seven groups on silicon. Between channels, a change in the insulator's conduction edge over the channel's valence edge was 0.68 eV off (root mean square), where 0.5 was allowed and predicting no change gives 0.70. A change of insulator was 0.69 eV off for electrons, against 0.64, and 0.87 for holes, against 0.92. Without silica, both were about twice as far off as predicting no change. Against internal photoemission, the conduction edges of insulators other than silica lay 0.5 eV too low on silicon, on average, and 0.5 eV too high on germanium. Barriers for holes were 0.7 eV too high on average, and Al₂O₃'s and HfO₂'s on silicon 0.9 to 2.3 eV too high. Nine of the alloy channels weren't compared, SiGe among them. The channel's gap, which the barrier for electrons subtracts, is unchecked, as are the density, the permittivity and the bonds.", "properties": {}}, "caveats": ["By our own rule, a cell is partly crystallised if its cations' strongest Bragg peak is over half a perfect crystal's. Glassy ones have 0.15 to 0.4 of it, and some lie between.", "The hybrid's gaps of these glasses can miss those of real films by about 2 eV either way. Silica's is 9.9 eV against a measured 8.9 (Afanas'ev and Stesmans, 2000)."], "quench_ps": 14.4, "partly_crystallised": false, "density_g_cm3": 6.08, "optical_permittivity_zz": 3.575, "gap_ev": {"r2scan": 3.718, "hse06": 4.818, "dielectric_dependent_pbe0": 5.875, "dielectric_dependent_pbe0_with_vibrations": 5.55}, "cations": {"Al": {"anions_around": 4.333, "median_bond_angstrom": 1.802}, "Ta": {"anions_around": 5.417, "median_bond_angstrom": 1.947}}, "largest_force_left_ev_angstrom": 0.015, "structure_from_learned_potential": {"lattice_angstrom": [[11.461, 0.0, 0.0], [0.0, 11.461, 0.0], [0.0, 0.0, 11.461]], "sites_fractional": [["O", 0.1435, 0.3445, 0.5984], ["Ta", 0.9196, 0.1746, 0.8389], ["O", 0.9106, 0.5156, 0.909], ["O", 0.8932, 0.0364, 0.5053], ["Ta", 0.0206, 0.0329, 0.4012], ["O", 0.4251, 0.3434, 0.3606], ["O", 0.8395, 0.7904, 0.6479], ["Ta", 0.1196, 0.9266, 0.8102], ["O", 0.0798, 0.1745, 0.4311], ["O", 0.6644, 0.5789, 0.6772], ["Ta", 0.4868, 0.1774, 0.3541], ["O", 0.6785, 0.92, 0.7368], ["O", 0.347, 0.6363, 0.7351], ["O", 0.4152, 0.1879, 0.9569], ["O", 0.1759, 0.1008, 0.0865], ["Ta", 0.991, 0.4821, 0.7814], ["Ta", 0.0365, 0.0283, 0.0886], ["Ta", 0.9992, 0.749, 0.588], ["O", 0.0211, 0.942, 0.9344], ["Ta", 0.2647, 0.8243, 0.4504], ["O", 0.476, 0.5323, 0.5119], ["O", 0.9772, 0.0563, 0.244], ["O", 0.9314, 0.6236, 0.2552], ["Al", 0.864, 0.48, 0.5164], ["O", 0.5033, 0.4692, 0.7741], ["O", 0.961, 0.8318, 0.439], ["O", 0.0254, 0.3137, 0.7971], ["O", 0.2774, 0.9847, 0.8408], ["O", 0.6277, 0.2618, 0.3838], ["O", 0.4661, 0.0805, 0.7341], ["O", 0.8743, 0.8313, 0.2278], ["O", 0.3028, 0.31, 0.1406], ["Al", 0.3076, 0.3972, 0.2712], ["O", 0.5114, 0.895, 0.924], ["O", 0.5762, 0.4967, 0.2798], ["O", 0.6989, 0.4854, 0.8865], ["O", 0.6029, 0.3508, 0.5984], ["O", 0.9313, 0.1357, 0.9989], ["O", 0.8911, 0.71, 0.0088], ["O", 0.1669, 0.7411, 0.5498], ["Ta", 0.9809, 0.7321, 0.1336], ["Ta", 0.2671, 0.6714, 0.1773], ["Al", 0.7869, 0.5998, 0.9595], ["O", 0.0834, 0.1131, 0.795], ["O", 0.5311, 0.017, 0.3719], ["O", 0.8639, 0.0549, 0.7484], ["Ta", 0.4223, 0.0306, 0.891], ["O", 0.1827, 0.3971, 0.3486], ["Ta", 0.263, 0.6297, 0.874], ["Ta", 0.7652, 0.9991, 0.613], ["O", 0.5265, 0.397, 0.032], ["O", 0.387, 0.9974, 0.0628], ["O", 0.1634, 0.9429, 0.3996], ["O", 0.4365, 0.7888, 0.4117], ["O", 0.797, 0.2788, 0.8107], ["O", 0.3037, 0.3046, 0.7978], ["O", 0.5682, 0.2758, 0.7998], ["Ta", 0.5847, 0.4157, 0.4323], ["Al", 0.5535, 0.2066, 0.6535], ["O", 0.5373, 0.7516, 0.6617], ["O", 0.9534, 0.3821, 0.4568], ["O", 0.1684, 0.7727, 0.8367], ["Al", 0.0924, 0.3333, 0.4473], ["O", 0.351, 0.8181, 0.1959], ["O", 0.6818, 0.9047, 0.4972], ["O", 0.0432, 0.8938, 0.6701], ["O", 0.7286, 0.5537, 0.0963], ["Ta", 0.493, 0.5926, 0.6595], ["O", 0.7268, 0.4857, 0.4509], ["O", 0.5037, 0.1755, 0.187], ["O", 0.5773, 0.8744, 0.1984], ["O", 0.1394, 0.5247, 0.8457], ["O", 0.3369, 0.9203, 0.5636], ["O", 0.2387, 0.124, 0.6332], ["Ta", 0.6889, 0.4071, 0.7517], ["O", 0.9073, 0.6301, 0.4916], ["Ta", 0.5751, 0.5271, 0.1237], ["O", 0.3226, 0.1295, 0.3007], ["Ta", 0.4396, 0.3579, 0.8932], ["O", 0.7146, 0.7104, 0.8743], ["O", 0.1216, 0.6382, 0.1077], ["O", 0.2168, 0.7099, 0.3276], ["O", 0.6891, 0.729, 0.3533], ["O", 0.3501, 0.5351, 0.2033], ["Ta", 0.1764, 0.2439, 0.7181], ["Ta", 0.3435, 0.1544, 0.1415], ["Ta", 0.6952, 0.7581, 0.725], ["Ta", 0.5763, 0.859, 0.3722], ["O", 0.8495, 0.451, 0.6738], ["Al", 0.3722, 0.0593, 0.6064], ["O", 0.0101, 0.6211, 0.6897], ["O", 0.4546, 0.1671, 0.5337], ["O", 0.5246, 0.6767, 0.0795], ["O", 0.0765, 0.8726, 0.1328], ["O", 0.6796, 0.1299, 0.6123], ["Ta", 0.469, 0.8363, 0.0838], ["O", 0.3195, 0.7179, 0.008], ["Ta", 0.8526, 0.7277, 0.354], ["O", 0.3475, 0.4935, 0.929]]}, "structure_after_r2scan": {"lattice_angstrom": [[11.687, -0.176, -0.063], [-0.176, 11.307, 0.213], [-0.063, 0.213, 11.599]], "sites_fractional": [["O", 0.1716, 0.3053, 0.5767], ["Ta", 0.9236, 0.1765, 0.8334], ["O", 0.9158, 0.5043, 0.9129], ["O", 0.8746, 0.0386, 0.485], ["Ta", 0.0069, 0.0251, 0.3881], ["O", 0.4206, 0.3494, 0.3681], ["O", 0.8354, 0.8094, 0.6345], ["Ta", 0.1463, 0.9421, 0.7944], ["O", 0.0642, 0.1705, 0.4169], ["O", 0.6699, 0.5838, 0.6751], ["Ta", 0.4785, 0.1829, 0.3618], ["O", 0.6911, 0.9274, 0.7445], ["O", 0.3548, 0.6274, 0.7184], ["O", 0.4115, 0.1993, 0.9626], ["O", 0.1885, 0.0881, 0.0871], ["Ta", 0.9776, 0.4837, 0.7764], ["Ta", 0.0489, 0.0138, 0.0774], ["Ta", 0.9948, 0.7615, 0.593], ["O", 0.0622, 0.929, 0.927], ["Ta", 0.2533, 0.8261, 0.4505], ["O", 0.4893, 0.5456, 0.5043], ["O", 0.9834, 0.0458, 0.2279], ["O", 0.901, 0.6105, 0.273], ["Al", 0.8666, 0.4794, 0.5158], ["O", 0.5131, 0.4729, 0.7738], ["O", 0.9548, 0.8371, 0.4385], ["O", 0.0296, 0.3151, 0.7735], ["O", 0.2954, 0.9812, 0.8739], ["O", 0.6191, 0.267, 0.394], ["O", 0.4676, 0.0768, 0.7383], ["O", 0.8677, 0.8238, 0.2344], ["O", 0.3017, 0.314, 0.1452], ["Al", 0.3054, 0.3974, 0.2745], ["O", 0.5266, 0.9067, 0.9358], ["O", 0.5752, 0.5019, 0.2755], ["O", 0.7061, 0.4809, 0.883], ["O", 0.5974, 0.3579, 0.5987], ["O", 0.9391, 0.1128, 0.9872], ["O", 0.8967, 0.6954, 0.018], ["O", 0.1521, 0.7356, 0.5447], ["Ta", 0.9693, 0.7159, 0.1519], ["Ta", 0.2544, 0.6653, 0.1707], ["Al", 0.7936, 0.5918, 0.9571], ["O", 0.085, 0.1169, 0.8076], ["O", 0.5256, 0.0226, 0.3772], ["O", 0.8743, 0.0686, 0.7301], ["Ta", 0.437, 0.042, 0.901], ["O", 0.1785, 0.3938, 0.3413], ["Ta", 0.2543, 0.6262, 0.8471], ["Ta", 0.7633, 0.0095, 0.609], ["O", 0.5215, 0.4105, 0.026], ["O", 0.4207, 0.0136, 0.077], ["O", 0.153, 0.9451, 0.4018], ["O", 0.4269, 0.7926, 0.4154], ["O", 0.8018, 0.2804, 0.8146], ["O", 0.3128, 0.2983, 0.7826], ["O", 0.5699, 0.2729, 0.7989], ["Ta", 0.5857, 0.4252, 0.4307], ["Al", 0.5496, 0.2076, 0.6537], ["O", 0.5437, 0.7573, 0.67], ["O", 0.9716, 0.3896, 0.4849], ["O", 0.1967, 0.781, 0.7987], ["Al", 0.0934, 0.3255, 0.4424], ["O", 0.3488, 0.811, 0.1548], ["O", 0.6623, 0.9109, 0.5162], ["O", 0.0474, 0.9038, 0.6675], ["O", 0.7202, 0.5563, 0.0886], ["Ta", 0.5007, 0.597, 0.654], ["O", 0.7344, 0.4842, 0.4443], ["O", 0.4996, 0.1956, 0.1989], ["O", 0.5867, 0.8775, 0.2186], ["O", 0.1368, 0.5193, 0.8123], ["O", 0.3325, 0.9176, 0.5625], ["O", 0.2337, 0.082, 0.6769], ["Ta", 0.6874, 0.4061, 0.7512], ["O", 0.9067, 0.6335, 0.5023], ["Ta", 0.5698, 0.5359, 0.1194], ["O", 0.3213, 0.1262, 0.303], ["Ta", 0.4388, 0.3635, 0.8886], ["O", 0.7355, 0.7085, 0.8677], ["O", 0.0999, 0.6165, 0.1526], ["O", 0.2279, 0.7279, 0.3201], ["O", 0.6814, 0.7352, 0.3781], ["O", 0.3461, 0.5391, 0.2067], ["Ta", 0.1806, 0.2371, 0.7184], ["Ta", 0.3449, 0.1593, 0.1462], ["Ta", 0.7027, 0.765, 0.7237], ["Ta", 0.5677, 0.8633, 0.3886], ["O", 0.8441, 0.4518, 0.6711], ["Al", 0.3687, 0.0516, 0.6185], ["O", 0.9855, 0.6412, 0.7102], ["O", 0.4421, 0.1676, 0.5418], ["O", 0.5204, 0.687, 0.0702], ["O", 0.0698, 0.8555, 0.1356], ["O", 0.6754, 0.1379, 0.6121], ["Ta", 0.4895, 0.8529, 0.0949], ["O", 0.2662, 0.6741, 0.0001], ["Ta", 0.84, 0.7248, 0.3662], ["O", 0.3404, 0.4848, 0.9077]]}, "run_times": ["r²SCAN and HSE06 on the channel's crystal in our DFT code (8 atoms): 227 s on 16 vCPUs (AMD EPYC).", "melt, quench and vibrations of the glass with PET-MAD, 6 runs (99 atoms): 953 to 1,958 s each on 4 vCPUs (AMD EPYC, Intel Xeon).", "r²SCAN relaxation of the glass in our DFT code, 6 runs (99 atoms): 158 to 726 s each on 16 vCPUs (AMD EPYC, Intel Xeon).", "levels of the glass in our DFT code, once with HSE06 and twice with dielectric-dependent PBE0, 6 runs (99 atoms): 234 to 569 s each on 16 vCPUs (AMD EPYC, Intel Xeon).", "melt and quench of the insulator on the channel with PET-MAD, 10 runs (223 atoms): 582 to 955 s each on 16 vCPUs (Intel Xeon).", "r²SCAN relaxation of the stack in our DFT code, 10 runs (223 atoms): 179 to 916 s each on 16 vCPUs (AMD EPYC, Intel Xeon)."]}